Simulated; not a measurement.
{"formula": "UNi2As2", "space_group": "P4/nmm", "property": "plasma frequency and Fermi velocity", "method": {"name": "r²SCAN", "program": "The DFT code and BoltzTraP2 26.3.1", "known_error": "In our tests on 28 metals, its plasma frequencies missed the measured ones by 13% in the median and were mostly too high, most of all in the magnets Fe and FeSn, at 1.7 and 2.6 times the measured."}, "notes": ["BoltzTraP2 interpolated the bands from 5376 irreducible k-points. The sums over the Fermi surface are at 300 K, without spin–orbit coupling. The plasma frequency is Drude's, unscreened. All electrons are taken to have one mean free path λ, which isn't calculated. Correlations that make electrons heavier are left out.", "In reality an actinide's 5f bands are much changed by spin–orbit coupling and by correlation, which are left out, so these figures are only a rough guide wherever those bands reach the Fermi level.", "These are the figures of the magnetic order that is given, and can change much with that order.", "The remaining notes are on the crystal's structure and ground state.", "A real form can lie above another if it is made at high pressure or temperature. DFT can also misrank two forms, as r²SCAN puts rutile above anatase, and hcp Co above bcc.", "A partly filled 5f shell has several states in r²SCAN, and a calculation can end in one that is up to 0.1 eV per atom above the lowest, with another gap and another ranking of the magnetic orders. In our tests, r²SCAN's volumes for metals with moments on uranium ran from 4% too small to 7% too large.", "DFT can miss strong correlation in the 5f bands of uranium, so the real states at the Fermi level may be quite different.", "r²SCAN can give a metal moments that are too large, or that the real one lacks, and can choose the wrong order."], "caution": "The crystal's structure or ground state is in some doubt; see the notes after the results.", "values": {"plasma_frequency_eV": 2.14, "rms_fermi_velocity_1e5_m_per_s": 2.4, "resistivity_times_mean_free_path_1e-16_ohm_m2": 28.1, "lowest_plasma_frequency_eV": 2.1, "highest_plasma_frequency_eV": 2.16, "resistivity_times_mean_free_path_along_best_axis_1e-16_ohm_m2": 25.4, "resistivity_times_mean_free_path_along_worst_axis_1e-16_ohm_m2": 35.9}, "structure": {"origin_choice": 2, "cell": {"a": 4.195, "c": 9.189}, "sites": [["U", "2c", 0.25, 0.25, 0.2471], ["Ni", "2a", 0.75, 0.25, 0], ["Ni", "2c", 0.25, 0.25, 0.6167], ["As", "2b", 0.75, 0.25, 0.5], ["As", "2c", 0.25, 0.25, 0.8701]], "relaxed_in": "r²SCAN", "starting_structure": "a calculated one from the Materials Project"}, "ground_state": {"method": "r²SCAN", "program": "dft", "energy_above_hull_meV_per_atom": 24, "magnetic_order": "antiferromagnetic", "kind_of_order_is_decided_in_this_method": false}, "notes_on_the_results": {"notes": ["The plasma frequency is 2.16 eV in the ab plane and 2.10 along c, with a root mean square of 2.14. On their own k-mesh, these sums have 0.49 states per eV and atom at the Fermi level.", "The resistivity times λ is 25.4 × 10⁻¹⁶ Ω m² in the ab plane and 35.9 along c, with a harmonic mean of 28.1.", "The remaining notes are on the crystal's structure and ground state.", "The crystal lies 24 meV per atom above another structure of this formula, one built by analogy with a form of ThNi₂P₂, in space group Pnma.", "The ground state's moments on uranium are the spins alone, without the orbital moments that spin–orbit coupling brings. The real moments on uranium, and their order, may be quite different, and in many such metals they vanish.", "The magnetic order is undecided, since the lowest states are too close to rank with confidence.", "In its magnetic order, a distortion strains the crystal by up to 0.6%, which is averaged out in the structure that is given.", "Spin–orbit coupling takes the ground state's density of states at the Fermi level from 0.52 to 0.64 per eV per atom."]}, "run_times": {"this_property": ["r²SCAN single point with band energies, 33 runs (20 atoms, 294 k-points, spin-polarised): from 2.3 min (bands at 123 k-points) to 8.6 min (bands at 320 k-points) on 16 vCPUs (AMD EPYC), summing to 2.7 h.", "BoltzTraP2, band interpolation and Boltzmann transport, 5 runs (20 atoms, 24 bands): from 4 s (54 irreducible k-points) to 33 s (1,999 irreducible k-points) on 4 vCPUs (AMD EPYC), summing to 57 s.", "BoltzTraP2, band interpolation and Boltzmann transport (20 atoms, 24 bands, 5,376 irreducible k-points): 1.9 min on 32 vCPUs (AMD EPYC).", "Together these used 44 vCPU-hours."]}}